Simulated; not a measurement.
{"formula": "NdBC", "space_group": "P2_12_12_1", "property": "Bader charges", "method": {"name": "r²SCAN, with Bader's analysis of the density", "program": "our DFT code", "known_error": "In our tests on ten compounds of lanthanides with 4f in the core, our DFT code's charge on the lanthanide was 0.03 to 0.08 e higher than VASP's, and no other element's differed by more."}, "notes": ["Sites are numbered by element in the order of the structure's list, and are given only where an element's atoms differ by 0.05 e or more.", "A Bader charge is not an oxidation state: in a salt it's usually smaller, and in an alloy it also counts how the atoms share the space.", "Our own script averages the atoms' charges, and gives any maximum of the density on a bond between two like atoms of a non-metal or metalloid to those atoms.", "Electrons between the atoms, as in an electride, count as an atom's unless the density has a maximum there.", "The remaining notes are on the crystal's structure and ground state.", "Nd is calculated as trivalent, with its 4f electrons held in the core, so their moment and levels are left out. Its PAW file is pslibrary's, regenerated with an added f projector that was set by agreement with VASP."], "values": {"mean_charges_e": {"Nd": 1.59, "B": 0.84, "C": -2.43}, "charges_of_unlike_sites_e": {"Nd1": 1.52, "Nd2": 1.52, "Nd3": 1.58, "Nd4": 1.68, "Nd5": 1.65, "B1": 1.23, "B2": 0.15, "B3": 1.34, "B4": 0.18, "B5": 1.3, "C1": -2.52, "C2": -2.55, "C3": -2.55, "C4": -2.28, "C5": -2.26}, "mean_basin_volumes_Å3": {"Nd": 19.1, "B": 7.8, "C": 17.1}}, "structure": {"cell": {"a": 8.447, "b": 8.495, "c": 12.285}, "sites": [["Nd", "4a", 0.0488, 0.0966, 0.1402], ["Nd", "4a", 0.0629, 0.6987, 0.6341], ["Nd", "4a", 0.158, 0.5937, 0.9044], ["Nd", "4a", 0.1604, 0.9911, 0.4208], ["Nd", "4a", 0.245, 0.2894, 0.6744], ["B", "4a", 0.0181, 0.8897, 0.9592], ["B", "4a", 0.0611, 0.2971, 0.3212], ["B", "4a", 0.0948, 0.9766, 0.74], ["B", "4a", 0.1161, 0.3964, 0.2136], ["B", "4a", 0.1827, 0.3085, 0.9919], ["C", "4a", 0.0239, 0.305, 0.4394], ["C", "4a", 0.0561, 0.8897, 0.8414], ["C", "4a", 0.1449, 0.3952, 0.0934], ["C", "4a", 0.1453, 0.9972, 0.6269], ["C", "4a", 0.2446, 0.2989, 0.8812]], "relaxed_in": "r²SCAN", "starting_structure": "a calculated one from the Materials Project"}, "ground_state": {"method": "r²SCAN", "program": "our DFT code", "energy_above_hull_meV_per_atom": 0, "magnetic_order_without_4f_moments": "none"}, "run_times": {"this_property": ["Our DFT code, r²SCAN single point with Bader charges (60 atoms, 100 k-points): 2.4 min on 16 vCPUs (AMD EPYC)."]}}